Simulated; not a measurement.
{"formula": "ZnAl2O4", "space_group": "Fd-3m", "property": "the electronic and static permittivities, Born charges and optical vibrations at Γ", "method": {"name": "the dielectric response, starting from the crystal as relaxed in r²SCAN", "program": "our DFT code", "run_in": "r²SCAN", "as_run": ["Our DFT code calculated the response to a field and the vibrations at Γ by perturbation theory in r²SCAN, for the relaxed crystal."], "by_quantity": ["birefringence: r²SCAN, of the electrons alone, at long wavelengths; in size", "refractive index: r²SCAN, of the electrons alone, at long wavelengths"], "in_general": "Perturbation theory gives the electronic permittivity and, except in most magnets, the Born charges. Where it can't take the ground state's functional, another stands in. Harmonic vibrations give the ions' part. Against measurements, r²SCAN's electronic permittivity was typically 5% off (HSE06's 2%), at worst 31% high or 66% low, and the top frequency 3%. Across 120 crystals, r²SCAN's static permittivity was typically 4% off below 20, and 21% above. Our DFT code gives the electrons' response and force constants. A repeat uses VASP. Our own scripts take slopes where runs give only forces or Berry phases, impose symmetry and sum rules, find the modes, and apply Gonze and Lee's formulas."}, "notes": ["Our DFT code calculated the response to a field and the vibrations at Γ by perturbation theory in r²SCAN, for the relaxed crystal."], "structure": {"origin_choice": 2, "cell": {"a": 8.079}, "sites": [["Zn", "8a", 0.125, 0.125, 0.125], ["Al", "16d", 0.5, 0.5, 0.5], ["O", "32e", 0.2641, 0.2641, 0.2641]], "relaxed_in": "r²SCAN", "starting_structure": "a measured one from the Crystallography Open Database"}, "values": {"electronic_permittivity": 3.22, "static_permittivity": 8.6, "refractive_index": 1.795, "birefringence": 0, "lowest_optical_vibration_at_Γ_in_cm⁻¹": 193, "highest_vibration_at_Γ_without_the_longitudinal_shift_in_cm⁻¹": 781, "highest_vibration_at_Γ_with_the_longitudinal_shift_in_cm⁻¹": 830}, "notes_on_the_results": {"notes": ["Electronic permittivity ε∞, with the ions held: 3.22. Well below the gap and above the vibrations, the mean gives a refractive index of 1.795.", "Born charges in e, as means over directions: Zn +2.09, Al +2.91, O −1.98 (principal values −2.23, −1.85 and −1.85).", "Static permittivity, with the ions free and the cell held: 8.61. Of the 5.38 that the ions add to the mean, 3.32 comes from the vibration at 483 cm⁻¹ (kinetic energy 62% Al and 35% O), 0.83 from that at 220 cm⁻¹ (56% Zn, 22% O and 22% Al) and 0.66 from that at 549 cm⁻¹ (51% O and 44% Al). The polar vibrations' mean frequency, weighted by what each adds and taken over inverse squares, is 392 cm⁻¹.", "Optical vibrations at Γ, without the longitudinal shift, in cm⁻¹: 193 (×3), 220* (×3), 257 (×3), 361 (×3), 397 (×2), 422 (×2), 470 (×3), 483* (×3), 507 (×3), 549* (×3), 604 (×2), 657* (×3), 660 (×3), 671, 769, 781. Those marked * are infrared-active. The lowest one's kinetic energy is 94% Zn, and the highest one's 100% O. With the field that a long polar wave brings, the highest frequency in any direction is 830 cm⁻¹, and that vibration's kinetic energy is 56% O and 42% Al."]}, "run_times": {"this_calculation": ["Our DFT code, r²SCAN DFPT Γ-point phonons, permittivity and Born charges with their ground state (14 atoms, 4×4×4 k-mesh, 4×4×4 k-mesh for the field's response in a reduced basis, 8×8×8 k-mesh for the sum of the electric susceptibility): 3.4 min on 4 vCPUs (AMD EPYC)."]}}